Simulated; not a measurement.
{"formula": "GdCrO4", "space_group": "I4_122", "property": "electric field gradients and quadrupole couplings", "method": {"name": "r²SCAN+U (U = 1 eV on Cr)", "program": "dft", "known_error": "In our tests on 74 crystals, none a known magnet or with a U, 83 quadrupole couplings lay typically 10% from the measured ones, but small ones can be far off, and in four salts with nearly degenerate d orbitals Fe's Mössbauer splittings were mostly 1.6 to 3 times too large."}, "notes": ["The gradients are for atoms at rest. Vzz is the tensor's principal value of largest size. A coupling is the size of eQVzz/h, for the isotope's tabulated quadrupole moment Q (Stone, IAEA, INDC(NDS)-0833, 2021).", "Spin–orbit coupling is left out, which can move the gradients at and beside Gd. In our tests it moved some heavy elements' by next to nothing, and Bi's in Bi₂Se₃ by over half.", "The gradient at Gd is less sure than the known error says: in our tests on three metals, Gd's was 0.4 to 1.6 times the measured one.", "The gradients are those of the magnetic state, whose order, uneven filling of the orbitals or slight distortion can give a site a gradient or an asymmetry that the structure's symmetry forbids. Where it makes a site's atoms differ, the largest is given. An NQR line leaves out the hyperfine field of that order, which would split it.", "The remaining notes are on the crystal's structure and ground state.", "In our tests on oxides, the gap in r²SCAN with a U missed measured ones by 0.5 eV on average, and was about as often too wide as too narrow.", "r²SCAN+U can choose the wrong magnetic order, or give one to a crystal that really has none.", "With a U, an order of the d orbitals can distort a crystal far more than it really does."], "caution": "Some of these results are doubtful; see the notes after them.", "values": {"sites": {"Gd": {"Vzz_1e21_V_per_m2": -3.39, "asymmetry": 0.95, "isotope": "155Gd", "quadrupole_coupling_size_MHz": 104, "highest_NQR_line_MHz": 59.5}, "Cr": {"Vzz_1e21_V_per_m2": 10.4, "asymmetry": 0.25, "isotope": "53Cr", "quadrupole_coupling_size_MHz": 37.8, "highest_NQR_line_MHz": 19.1}, "O": {"Vzz_1e21_V_per_m2": -4.24, "asymmetry": 0.97, "isotope": "17O", "quadrupole_coupling_size_MHz": 2.62, "highest_NQR_line_MHz": 0.697}}}, "structure": {"cell": {"a": 7.195, "c": 6.306}, "sites": [["Gd", "4a", 0, 0, 0], ["Cr", "4b", 0, 0, 0.5], ["O", "16g", 0.0051, 0.6812, 0.9217]], "relaxed_in": "r²SCAN+U (U = 1 eV on Cr)", "starting_structure": "a measured one from the Crystallography Open Database"}, "ground_state": {"method": "r²SCAN+U", "program": "dft", "energy_above_hull_meV_per_atom": 0, "magnetic_order": "ferromagnetic"}, "notes_on_the_results": {"notes": ["By Löwdin's projections, O's p orbital along the axis of Vzz holds 1.70 electrons, and the two across it 1.57 each on average. These counts move charge from anions to cations, so they compare only between sites with like neighbours, and to about 0.03 electron. In our tests an imbalance of under 0.2 electron followed the gradient poorly.", "Where the asymmetry is near 1, Vzz's sign and axis say little.", "The remaining notes are on the crystal's structure and ground state.", "The crystal's structure is within 0.1 Å of space group I4_1/amd.", "The crystal's relaxation began in space group I4_1/amd with 12 atoms in the primitive cell, and didn't keep that symmetry.", "Learned potentials relaxed some other structures of this formula and put them higher, and DFT didn't calculate them, so one may still be lower.", "The electrons with a U may settle in several states, and this is the lowest that a search found in this cell."]}, "run_times": {"this_property": ["r²SCAN+U single point with electric field gradients (12 atoms, 256 k-points, spin-polarised): 1.7 min on 4 vCPUs (AMD EPYC).", "r²SCAN+U single point (12 atoms, 256 k-points, spin-polarised): 1.7 min on 4 vCPUs (AMD EPYC).", "Together these used 14 vCPU-minutes."]}}